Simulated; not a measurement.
{"material": "CrGe on ZnS(110)", "family": "semiconductors under one contact", "design": {"semiconductor": "ZnS", "face": "(110)", "contact": "CrGe"}, "method": "Our DFT code. The contact is strained by up to 7% to fit the semiconductor's face, in up to eight orientations. For each, the learned potential PET-MAD searches where the two crystals end and how their outer atoms lie. Cells are ranked by its interface energy plus its energy for straining 1 nm of the contact. The lowest four, of those within 0.4 J/m² of the lowest, are relaxed in r²SCAN with PAW at 480 eV. Each alternates semiconductor and contact, with no vacuum and two interfaces, which are searched separately. Unless the face is polar, its barrier is the mean of the two. The electrostatic potential in the semiconductor's middle places the bulk's HSE06 band edges against r²SCAN's Fermi level, and the result is the mean over the cells. A cell's k-mesh is shifted to leave out the zone's centre and its other high-symmetry points, so that r²SCAN's narrow gap holds the Fermi level back less. VASP supplied the edges' small steps from the k-mesh to the true extrema, and the valence edge's rise by spin–orbit coupling.", "check_against_measurements": {"summary": "The calculated electron barriers were compared with 84 published values, for cleanly laid metals and a few silicides on 16 semiconductors, and their difference between two semiconductors under one contact was 0.42 eV off (root mean square), or 0.38 eV without two partly finished cases. Diamond, SiC, GaN and ZnO were then set aside, as their barriers had been 0.6 to 1.2 eV off in separate checks of changing the contact, and on the other eleven it was 0.30 eV off, against 0.58 eV for predicting none, with barriers that were 0.16 eV too low on average, and nearly 0.4 eV on ZnS, ZnTe and CdTe. The difference between two contacts on one III–V crystal was worse than predicting none, and so was that between two nitrides or other such compounds on Si or Ge. On Ge, counting a later comparison, six of the seven contacts that were calculated under 0.35 eV measure 0.49 to 0.60. The ordered alloys, InAs, GaSb, AlSb, AlP, BP, BAs, BeTe, CdSe, the polar faces of CdS, compound contacts on any of these but Si and Ge, hole barriers, interface energies and the effect of changing the face are unchecked.", "properties": {"electron barrier": {"bar": "missed, with an error in a change of 0.42 eV, against a bar of 0.40 and 1.50 for predicting no change, once two partly finished cases are counted", "least_change_taken_as_resolved": "0.45 eV"}}, "failed": {"a barrier's change between two contacts on one III–V crystal": "an error in a change of 0.22 eV, against a bar of 0.40 and 0.17 for predicting no change", "a barrier's change between two nitrides or other such compounds on Si or Ge": "an error in a change of 0.36 eV, against a bar of 0.40 and 0.26 for predicting no change"}}, "no_result": "2 of its 2 cells gave no result, as their electrons didn't reach self-consistency, their distances or energies were impossible, or their runs were lost.", "run_times": ["structure search with the learned potential PET-MAD, 2 runs (143 to 150 atoms): 794 to 811 s each on 16 vCPUs (AMD EPYC)."]}